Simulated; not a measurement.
{"formula": "Ba2Pb", "space_group": "Pnma", "property": "orbital make-up of the electronic states", "method": {"name": "r²SCAN, with Löwdin's projections of the states", "program": "our DFT code", "known_error": "In our tests on 61 crystals, our DFT code and VASP agreed within 0.05 eV on a centre and 1 point on a share nine times in ten, but another choice of orbitals often changes a share by 10 to 60% of itself, and typically moves a centre by 0.1 eV, or by 0.3 for an early metal's d and 0.7 for a metal's p."}, "notes": ["Our DFT code projects the states on free atoms' orbitals, made orthogonal by Löwdin's method, and our own script averages over energy, so counts and shares are approximate.", "A shell's centre is the mean energy of the middle 80% of its filled states, over all its element's atoms, and its marks are the means around their 10% and 90% points. Its count includes its share of the bonds, so a formally empty shell has one too.", "Energies are from the valence-band top, and states are counted down to −17 eV. A shell may have gaps between its marks, so its centre is a mean and needn't be a level. Weight in a distant band can pull a mark far out, and the centre too.", "The shares of the highest filled and the lowest empty state are means over any states that are degenerate with them. Those within 0.3 eV can differ, since a flatter band nearby can outweigh that state.", "The rest of the states lies in shells that aren't named, such as most elements' outer s, or in no orbital, as between the atoms. Most metals' empty p shells aren't projected on, so their neighbours' counts and shares take in part of that weight.", "The empty d shell of Ba is projected on for the shares, and not for the counts.", "The d shell of Ba is wide enough to take in part of the neighbours' states, so its weight in the filled states can be too high.", "These states are calculated without spin–orbit coupling, which would split Ba 5p and Pb 6p, and could mix or swap the make-up of the band edges.", "The remaining notes are on the crystal's structure and ground state.", "The ground state's two gaps alone don't show whether spin–orbit coupling has inverted the bands.", "Without spin–orbit coupling, the gap in r²SCAN of a compound of Pb, Bi or Po can be far wider than the real one, as it is in PbTe and Bi₂Te₃."], "structure": {"cell": {"a": 8.855, "b": 5.741, "c": 10.702}, "sites": [["Ba", "4c", 0.0184, 0.25, 0.1791], ["Ba", "4c", 0.1547, 0.25, 0.5806], ["Pb", "4c", 0.2491, 0.25, 0.8995]], "relaxed_in": "r²SCAN", "starting_structure": "a calculated one from the Materials Project"}, "values": {"filled_shells": {"Ba 5p": {"electrons_per_atom": 6.0, "centre_eV": -14.29, "lower_mark_eV": -14.6, "upper_mark_eV": -14.0}, "Pb 6s": {"electrons_per_atom": 1.8, "centre_eV": -7.72, "lower_mark_eV": -7.9, "upper_mark_eV": -7.7}, "Pb 6p": {"electrons_per_atom": 4.4, "centre_eV": -0.89, "lower_mark_eV": -1.9, "upper_mark_eV": -0.4}}, "shares_within_0.3_eV_of_the_valence_band_top_percent": {"Pb 6p": 66, "Ba 5d": 27, "the rest": 7}, "shares_within_0.3_eV_of_the_conduction_band_bottom_percent": {"Ba 5d": 81, "Pb 6p": 8, "Pb 6s": 1, "the rest": 9}, "shares_of_the_highest_filled_state_percent": {"Pb 6p": 80, "Ba 5d": 15, "the rest": 5}, "shares_of_the_lowest_empty_state_percent": {"Ba 5d": 86, "Pb 6p": 2, "Pb 6s": 1, "the rest": 11}}, "ground_state": {"method": "r²SCAN", "program": "our DFT code", "energy_above_hull_meV_per_atom": 0, "magnetic_order": "none"}, "notes_on_the_results": {"notes": ["The highest energy at which Ba 5p holds most of the states is −13.95 eV, and the next band begins 5.85 eV above that."]}, "run_times": {"this_property": ["Our DFT code, r²SCAN single point with density of states, 2 runs (12 atoms, 60 k-points, 420-point k-mesh for the density of states): 43 to 45 s each on 16 vCPUs (AMD EPYC).", "Of these, the runs added for the analysis of the shells (methods run: r²SCAN) used 12 vCPU-minutes.", "Of these, the runs added for the analysis of the band edges (methods run: r²SCAN) used 11 vCPU-minutes.", "A calculation may also rest on runs that weren't added for it."]}}